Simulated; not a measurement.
{"formula": "NaAgC2", "space_group": "P4/mmm", "property": "electric field gradients and quadrupole couplings", "method": {"name": "r²SCAN", "program": "dft", "known_error": "In our tests on 74 crystals, 83 quadrupole couplings of various elements lay typically 10% from the measured ones, and within 25% four times in five, though small ones can be far off."}, "notes": ["The gradients are for atoms at rest. Vzz is the tensor's principal value of largest size. A coupling is the size of eQVzz/h, for the isotope's tabulated quadrupole moment Q (Stone, IAEA, INDC(NDS)-0833, 2021).", "The remaining notes are on the crystal's structure and ground state.", "In an intermetallic compound, boride, carbide or silicide of a transition metal, the gap in r²SCAN can be too wide as well as too narrow."], "structure": {"cell": {"a": 3.72, "c": 5.311}, "sites": [["Na", "1a", 0, 0, 0], ["Ag", "1d", 0.5, 0.5, 0.5], ["C", "2h", 0.5, 0.5, 0.1166]], "relaxed_in": "r²SCAN", "starting_structure": "a calculated one from the Materials Cloud three-dimensional crystals database, as copied in the data set Massive Atomic Diversity"}, "values": {"sites": {"Na": {"Vzz_1e21_V_per_m2": 1.97, "asymmetry": 0.0, "Vzz_axis": "along c", "isotope": "23Na", "quadrupole_coupling_size_MHz": 4.95, "highest_NQR_line_MHz": 2.47}, "Ag": {"Vzz_1e21_V_per_m2": -37.1, "asymmetry": 0.0}, "C": {"Vzz_1e21_V_per_m2": -4.74, "asymmetry": 0.0}}}, "ground_state": {"method": "r²SCAN", "program": "dft", "energy_above_hull_meV_per_atom": 396, "magnetic_order": "none"}, "run_times": {"this_property": ["r²SCAN single point with electric field gradients (4 atoms, 490 k-points): 4 s on 4 vCPUs (AMD EPYC)."]}}